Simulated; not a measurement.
{"material": "amorphous Sc₀.₉Mg₀.₁O₁.₄₅ on monolayer MoTe₂", "family": "amorphous insulators on monolayer channels", "design": {"channel": "MoTe2", "host": "Sc", "guest": "Mg", "share": 0.1, "nitrogen": 0}, "what": "one periodic stack of amorphous Sc₀.₉Mg₀.₁O₁.₄₅ and monolayer MoTe₂, with two interfaces", "formula": "Mg6Mo12Sc54H8O91Te24", "method": "A stack is periodic, with one perfect trigonal prismatic sheet of 12 formula units between the two faces of a film of the insulator. The film was melted and quenched alone by the learned potential PET-MAD, with every mass set to 25 u, and four hydrogens on each face, which extra anions balance (two H₂O in an oxide). Restraints kept it within 21 Å, the anions apart, and each hydrogen on an anion near its face. That potential, with D3's dispersion, laid the sheet on the film and set the stack's height. Then r²SCAN+rVV10 relaxed its atoms for up to about eight steps at Γ, and r²SCAN at one other k-point lined up the sheet and the film's middle by the potentials at their atoms. The insulator's edges are medians over 6 cells of the glass alone, which PET-MAD quenched and r²SCAN relaxed. They are from PBE0 with 1/ε∞ of exact exchange, in one snapshot of PET-MAD's zero-point and 300 K vibrations. The sheet is cut from the 2H crystal, as r²SCAN+rVV10 relaxes that. Its edges are the free sheet's in HSE06, each moved as spin–orbit coupling moves r²SCAN's. The code is our DFT code, but for the crystal, the spin–orbit shifts and the glass's ε∞, which are VASP's.", "check_against_measurements": {"summary": "This method failed its check, against 20 barriers for holes by photoemission on MoS₂ and WS₂ of one or more layers. A change of insulator was 1.31 eV off (root mean square), where 0.5 was allowed and predicting no change gives 1.28. The values were 1.0 eV off, and the worst, one each of TiO₂ and ZnO, 2.5 eV. Three changes of channel on silica were 0.95 eV off, against 0.57. Six conduction edges by internal photoemission were from 0.4 eV too low to 1.4 eV too high. These figures are from before hydrogen was tethered to the anions in the melt. The channel's gap, which the barrier for electrons subtracts, is unchecked, as are the density, the permittivity and the bonds.", "properties": {}}, "caveats": ["The barriers rest on the dipoles of the film's faces, which the potential and the assumed amount of hydrogen set, and the standard errors leave that out. The potential feels no long-range field, and nothing keeps a film unpolarised. So a stack's barriers are for the film's middle, between faces whose own can differ by 2 eV. An insulator that is grown on a sheet may meet it quite differently, and its screening of the sheet's gap isn't included.", "A stack has a gap if r²SCAN gives it over 0.3 eV at its one k-point. The others are averaged in, and the mean is unsound if they are the majority.", "By our own rule, a cell is partly crystallised if its cations' strongest Bragg peak is over half a perfect crystal's. Glassy ones have 0.15 to 0.4 of it, and some lie between.", "The hybrid's gaps of these glasses can miss those of real films by about 2 eV either way. Silica's is 9.9 eV against a measured 8.9 (Afanas'ev and Stesmans, 2000).", "The quick quench leaves defects in some films, such as molecules of water, or silicon with under four anions."], "this_stack": {"electron_barrier_ev": 2.14, "hole_barrier_ev": 2.452, "r2scan_gap_at_one_k_point_ev": 1.474}, "mean_of_all_stacks": {"electron_barrier_ev": 2.63, "hole_barrier_ev": 1.961, "percent_with_a_gap": 100.0}, "partly_crystallised": false, "strongest_bragg_peak_of_the_cations": 0.313, "closest_pair_across_without_hydrogen": {"atoms": "Te–O", "angstrom": 3.14}, "hydrogens_on_no_anion": 0, "oxygens_with_two_or_more_hydrogens": 0, "quench_ps": 15.3, "structure_from_learned_potential": {"lattice_angstrom": [[12.271, 0.0, 0.0], [-6.135, 10.627, 0.0], [0.0, 0.0, 23.48]], "sites_fractional": [["Mo", 0.1789, 0.6467, 0.0651], ["Te", 0.8469, 0.3183, 0.9894], ["Te", 0.8461, 0.3135, 0.1417], ["Mo", 0.3443, 0.9781, 0.0653], ["Te", 0.0119, 0.6478, 0.9891], ["Te", 0.0143, 0.6478, 0.1432], ["Mo", 0.1805, 0.1478, 0.0654], ["Te", 0.8467, 0.8124, 0.9894], ["Te", 0.8471, 0.815, 0.1435], ["Mo", 0.344, 0.4789, 0.065], ["Te", 0.013, 0.1474, 0.9887], ["Te", 0.0139, 0.1484, 0.1418], ["Mo", 0.5123, 0.8155, 0.0648], ["Te", 0.1791, 0.4812, 0.9875], ["Te", 0.1795, 0.4804, 0.1417], ["Mo", 0.5132, 0.3149, 0.0662], ["Te", 0.1784, 0.9795, 0.9889], ["Te", 0.181, 0.9823, 0.1426], ["Mo", 0.6818, 0.6482, 0.0672], ["Te", 0.3469, 0.3133, 0.9888], ["Te", 0.3461, 0.3151, 0.142], ["Mo", 0.8471, 0.9799, 0.0658], ["Te", 0.5145, 0.6459, 0.9906], ["Te", 0.5108, 0.6483, 0.1403], ["Mo", 0.6815, 0.1473, 0.0647], ["Te", 0.3448, 0.8134, 0.9877], ["Te", 0.3455, 0.8124, 0.1414], ["Mo", 0.8469, 0.4827, 0.0666], ["Te", 0.5112, 0.1457, 0.9906], ["Te", 0.5145, 0.1448, 0.1398], ["Mo", 0.0131, 0.8141, 0.0666], ["Te", 0.6801, 0.4822, 0.9907], ["Te", 0.6798, 0.4803, 0.1434], ["Mo", 0.0133, 0.315, 0.065], ["Te", 0.6812, 0.9801, 0.9887], ["Te", 0.68, 0.9805, 0.1415], ["O", 0.5654, 0.3089, 0.8871], ["Sc", 0.592, 0.1147, 0.5177], ["O", 0.9056, 0.4703, 0.6265], ["O", 0.2037, 0.7681, 0.5415], ["O", 0.6642, 0.7389, 0.5712], ["O", 0.4526, 0.7206, 0.859], ["Sc", 0.0405, 0.5958, 0.5728], ["O", 0.4407, 0.4842, 0.3833], ["O", 0.7898, 0.7366, 0.481], ["O", 0.531, 0.2254, 0.5623], ["O", 0.3584, 0.7554, 0.6531], ["Sc", 0.528, 0.8917, 0.6893], ["O", 0.8045, 0.6102, 0.8546], ["O", 0.4558, 0.4731, 0.6996], ["O", 0.7731, 0.9795, 0.3667], ["Mg", 0.6452, 0.2074, 0.8605], ["O", 0.3848, 0.5014, 0.5999], ["Sc", 0.7299, 0.3671, 0.5995], ["O", 0.0156, 0.1972, 0.3279], ["O", 0.0251, 0.5291, 0.4911], ["O", 0.8982, 0.2052, 0.4269], ["Sc", 0.6375, 0.6136, 0.4271], ["Sc", 0.9532, 0.075, 0.3972], ["Sc", 0.7724, 0.1351, 0.6319], ["O", 0.1913, 0.9825, 0.4965], ["O", 0.6458, 0.6298, 0.7839], ["O", 0.0785, 0.75, 0.6448], ["O", 0.2954, 0.0098, 0.6105], ["O", 0.56, 0.1787, 0.779], ["Sc", 0.4805, 0.1082, 0.6495], ["Sc", 0.8725, 0.1602, 0.5086], ["O", 0.1621, 0.0255, 0.2969], ["Sc", 0.3558, 0.5818, 0.6713], ["Sc", 0.183, 0.5503, 0.4567], ["O", 0.8031, 0.711, 0.6494], ["Sc", 0.3209, 0.5169, 0.3359], ["O", 0.7074, 0.4906, 0.4267], ["Sc", 0.4388, 0.9887, 0.7991], ["O", 0.9621, 0.729, 0.7685], ["O", 0.6297, 0.471, 0.622], ["Sc", 0.1533, 0.9002, 0.8024], ["O", 0.9238, 0.6965, 0.3066], ["O", 0.5467, 0.9982, 0.6073], ["O", 0.0433, 0.0688, 0.6676], ["Sc", 0.339, 0.3768, 0.4508], ["Sc", 0.9698, 0.8134, 0.6962], ["O", 0.0436, 0.5259, 0.8388], ["O", 0.7692, 0.2212, 0.5555], ["Sc", 0.7392, 0.8421, 0.6467], ["Sc", 0.2281, 0.7909, 0.7008], ["Sc", 0.0305, 0.4373, 0.6732], ["Sc", 0.4359, 0.3711, 0.6311], ["O", 0.6308, 0.2305, 0.4459], ["O", 0.4439, 0.2277, 0.2539], ["Sc", 0.6504, 0.5704, 0.6997], ["O", 0.299, 0.7361, 0.428], ["O", 0.4047, 0.9528, 0.2793], ["Sc", 0.3217, 0.4005, 0.7668], ["O", 0.2985, 0.3727, 0.2885], ["Sc", 0.3825, 0.8429, 0.5746], ["Sc", 0.9014, 0.5789, 0.4606], ["Sc", 0.907, 0.5501, 0.8069], ["O", 0.2755, 0.959, 0.3835], ["Sc", 0.0743, 0.8522, 0.3465], ["O", 0.2492, 0.8002, 0.79], ["O", 0.8123, 0.2032, 0.8651], ["O", 0.9543, 0.6974, 0.5375], ["Sc", 0.9669, 0.3249, 0.3547], ["Sc", 0.485, 0.8475, 0.4593], ["O", 0.6561, 0.4221, 0.3159], ["O", 0.673, 0.0116, 0.4814], ["O", 0.9104, 0.3859, 0.7451], ["O", 0.3662, 0.5936, 0.7599], ["Sc", 0.7041, 0.0893, 0.3937], ["Sc", 0.2468, 0.1021, 0.4235], ["Sc", 0.0088, 0.0811, 0.5866], ["O", 0.7638, 0.3799, 0.8274], ["O", 0.0431, 0.2375, 0.5438], ["O", 0.814, 0.0085, 0.5821], ["O", 0.3598, 0.2138, 0.3549], ["O", 0.1617, 0.4688, 0.381], ["O", 0.7218, 0.9897, 0.6864], ["O", 0.948, 0.2431, 0.6581], ["Sc", 0.2296, 0.8493, 0.4595], ["O", 0.5364, 0.0207, 0.8703], ["O", 0.9978, 0.9196, 0.5686], ["O", 0.1415, 0.5148, 0.5977], ["O", 0.2601, 0.2242, 0.598], ["Sc", 0.7189, 0.3132, 0.7428], ["O", 0.7079, 0.4688, 0.7416], ["Sc", 0.7676, 0.6398, 0.5656], ["Sc", 0.8252, 0.7655, 0.8157], ["O", 0.2296, 0.2173, 0.7407], ["Sc", 0.1804, 0.205, 0.3206], ["O", 0.5623, 0.8966, 0.7749], ["Sc", 0.7891, 0.9856, 0.7661], ["O", 0.4203, 0.2199, 0.6842], ["O", 0.1801, 0.2224, 0.4104], ["O", 0.0094, 0.4391, 0.2794], ["Sc", 0.7292, 0.8694, 0.5072], ["Sc", 0.9663, 0.331, 0.8146], ["O", 0.4236, 0.7027, 0.3213], ["Mg", 0.5905, 0.9003, 0.8638], ["O", 0.156, 0.9351, 0.7187], ["Sc", 0.1944, 0.3892, 0.5804], ["O", 0.8435, 0.8677, 0.7327], ["O", 0.3787, 0.2406, 0.4766], ["O", 0.9333, 0.1551, 0.777], ["O", 0.1532, 0.6017, 0.7179], ["Sc", 0.3384, 0.071, 0.3054], ["O", 0.4149, 0.9654, 0.7079], ["O", 0.5718, 0.5428, 0.2588], ["Mg", 0.7372, 0.609, 0.3006], ["O", 0.1631, 0.7412, 0.3232], ["O", 0.5699, 0.7376, 0.688], ["O", 0.6764, 0.2279, 0.6634], ["O", 0.5307, 0.9258, 0.379], ["O", 0.5907, 0.7601, 0.4423], ["Sc", 0.226, 0.106, 0.6747], ["O", 0.1495, 0.3925, 0.7947], ["Sc", 0.1274, 0.8672, 0.5782], ["Sc", 0.0019, 0.5901, 0.3138], ["O", 0.3139, 0.049, 0.8157], ["Sc", 0.5847, 0.3606, 0.4878], ["Sc", 0.9787, 0.8715, 0.4784], ["O", 0.0416, 0.968, 0.4002], ["O", 0.9142, 0.4809, 0.3824], ["Sc", 0.3489, 0.8135, 0.3416], ["O", 0.905, 0.003, 0.4805], ["O", 0.6917, 0.7022, 0.3527], ["Mg", 0.33, 0.1363, 0.547], ["Sc", 0.5452, 0.7162, 0.7821], ["Sc", 0.0667, 0.2203, 0.7162], ["Mg", 0.4062, 0.2113, 0.7744], ["O", 0.2714, 0.4703, 0.4965], ["Sc", 0.2084, 0.5953, 0.7955], ["O", 0.726, 0.8647, 0.8342], ["Mg", 0.4802, 0.6121, 0.538], ["Sc", 0.4752, 0.3787, 0.3077], ["O", 0.7718, 0.2359, 0.3418], ["O", 0.4502, 0.7542, 0.5338], ["Sc", 0.7232, 0.3584, 0.3746], ["O", 0.7552, 0.4733, 0.5296], ["O", 0.0077, 0.9057, 0.8474], ["O", 0.5236, 0.4952, 0.4942], ["O", 0.038, 0.7581, 0.4294], ["O", 0.4451, 0.374, 0.8095], ["Sc", 0.6173, 0.8107, 0.3565], ["O", 0.4209, 0.9566, 0.498], ["Sc", 0.637, 0.4589, 0.8274], ["O", 0.1943, 0.3978, 0.6771], ["H", 0.4095, 0.9311, 0.2402], ["H", 0.981, 0.3937, 0.2441], ["H", 0.5373, 0.5903, 0.2422], ["H", 0.521, 0.2452, 0.2354], ["H", 0.821, 0.1357, 0.8808], ["H", 0.0222, 0.9773, 0.8696], ["H", 0.4756, 0.2712, 0.8898], ["H", 0.4443, 0.6656, 0.89]]}, "structure_after_r2scan": {"lattice_angstrom": [[12.271, 0.0, 0.0], [-6.135, 10.627, 0.0], [0.0, 0.0, 23.48]], "sites_fractional": [["Mo", 0.2229, 0.6555, 0.0676], ["Te", 0.8796, 0.3276, 0.9887], ["Te", 0.8765, 0.3213, 0.1461], ["Mo", 0.3615, 0.974, 0.0677], ["Te", 0.0425, 0.6577, 0.9974], ["Te", 0.0439, 0.6567, 0.1394], ["Mo", 0.2236, 0.1554, 0.0682], ["Te", 0.8764, 0.8209, 0.9889], ["Te", 0.8768, 0.8237, 0.149], ["Mo", 0.361, 0.476, 0.0673], ["Te", 0.0433, 0.1552, 0.9974], ["Te", 0.0433, 0.1557, 0.1388], ["Mo", 0.5421, 0.8379, 0.0661], ["Te", 0.2094, 0.4898, 0.9873], ["Te", 0.2104, 0.4899, 0.1477], ["Mo", 0.5439, 0.3382, 0.069], ["Te", 0.2091, 0.989, 0.9882], ["Te", 0.2118, 0.9904, 0.1481], ["Mo", 0.7255, 0.6565, 0.0693], ["Te", 0.3768, 0.3227, 0.9891], ["Te", 0.3751, 0.3248, 0.1468], ["Mo", 0.8622, 0.9741, 0.0681], ["Te", 0.5447, 0.6551, 0.9978], ["Te", 0.5421, 0.6588, 0.1364], ["Mo", 0.7262, 0.1555, 0.0667], ["Te", 0.3732, 0.8223, 0.9872], ["Te", 0.3763, 0.8214, 0.1466], ["Mo", 0.8636, 0.4773, 0.0687], ["Te", 0.5435, 0.1566, 0.9985], ["Te", 0.5458, 0.1546, 0.1363], ["Mo", 0.0434, 0.8378, 0.069], ["Te", 0.7102, 0.4899, 0.9894], ["Te", 0.7109, 0.4894, 0.1489], ["Mo", 0.045, 0.3371, 0.0678], ["Te", 0.7114, 0.9889, 0.9875], ["Te", 0.7084, 0.9882, 0.1467], ["O", 0.5584, 0.3086, 0.8874], ["Sc", 0.5837, 0.1115, 0.5174], ["O", 0.8973, 0.4689, 0.6253], ["O", 0.1964, 0.767, 0.5402], ["O", 0.6566, 0.7373, 0.5701], ["O", 0.457, 0.7182, 0.8617], ["Sc", 0.0337, 0.5957, 0.5724], ["O", 0.4326, 0.4794, 0.3826], ["O", 0.7813, 0.7333, 0.4803], ["O", 0.5234, 0.223, 0.5614], ["O", 0.3504, 0.7529, 0.6522], ["Sc", 0.5197, 0.8888, 0.6884], ["O", 0.7973, 0.6098, 0.853], ["O", 0.4466, 0.471, 0.6993], ["O", 0.7672, 0.9764, 0.3665], ["Mg", 0.6366, 0.2059, 0.8613], ["O", 0.3772, 0.4992, 0.5994], ["Sc", 0.7219, 0.3642, 0.5988], ["O", 0.0084, 0.1948, 0.3279], ["O", 0.0203, 0.5302, 0.4901], ["O", 0.8914, 0.2028, 0.4267], ["Sc", 0.6289, 0.6094, 0.4263], ["Sc", 0.9469, 0.0731, 0.3974], ["Sc", 0.7657, 0.134, 0.6316], ["O", 0.183, 0.9792, 0.496], ["O", 0.6395, 0.6296, 0.7823], ["O", 0.0718, 0.7478, 0.6432], ["O", 0.288, 0.0075, 0.6101], ["O", 0.5514, 0.1766, 0.7793], ["Sc", 0.4723, 0.1055, 0.649], ["Sc", 0.8649, 0.1575, 0.5089], ["O", 0.1513, 0.0209, 0.2965], ["Sc", 0.3492, 0.58, 0.6708], ["Sc", 0.1778, 0.5501, 0.4558], ["O", 0.7946, 0.7076, 0.6482], ["Sc", 0.3149, 0.512, 0.3341], ["O", 0.6996, 0.487, 0.4263], ["Sc", 0.4322, 0.9866, 0.7988], ["O", 0.954, 0.7263, 0.7669], ["O", 0.62, 0.4678, 0.6208], ["Sc", 0.1454, 0.8968, 0.8015], ["O", 0.9155, 0.6919, 0.3068], ["O", 0.5381, 0.9962, 0.606], ["O", 0.0371, 0.0695, 0.6679], ["Sc", 0.3305, 0.3742, 0.4502], ["Sc", 0.9616, 0.8103, 0.6949], ["O", 0.0348, 0.5225, 0.8371], ["O", 0.7607, 0.2191, 0.5549], ["Sc", 0.7314, 0.84, 0.6456], ["Sc", 0.2206, 0.7896, 0.6994], ["Sc", 0.021, 0.436, 0.6727], ["Sc", 0.427, 0.3684, 0.6309], ["O", 0.6232, 0.2277, 0.4456], ["O", 0.4415, 0.2176, 0.2547], ["Sc", 0.6414, 0.568, 0.699], ["O", 0.2928, 0.7351, 0.4262], ["O", 0.4011, 0.952, 0.2796], ["Sc", 0.3153, 0.4002, 0.7671], ["O", 0.2924, 0.3672, 0.2872], ["Sc", 0.3748, 0.8401, 0.5733], ["Sc", 0.8943, 0.5768, 0.4601], ["Sc", 0.8986, 0.548, 0.805], ["O", 0.2658, 0.9574, 0.3834], ["Sc", 0.064, 0.8494, 0.3457], ["O", 0.2415, 0.7966, 0.789], ["O", 0.8042, 0.2034, 0.8649], ["O", 0.9467, 0.6966, 0.5365], ["Sc", 0.9613, 0.3226, 0.3548], ["Sc", 0.4777, 0.8454, 0.4579], ["O", 0.6484, 0.4179, 0.3165], ["O", 0.6649, 0.0087, 0.4805], ["O", 0.9009, 0.3852, 0.7443], ["O", 0.3575, 0.5926, 0.7601], ["Sc", 0.6979, 0.0858, 0.3935], ["Sc", 0.238, 0.0995, 0.4231], ["Sc", 0.0033, 0.0807, 0.5869], ["O", 0.7547, 0.3784, 0.8268], ["O", 0.0357, 0.236, 0.5436], ["O", 0.8077, 0.0085, 0.5816], ["O", 0.3486, 0.2089, 0.3531], ["O", 0.1576, 0.4673, 0.3805], ["O", 0.7129, 0.9869, 0.6854], ["O", 0.9408, 0.2427, 0.658], ["Sc", 0.2218, 0.8469, 0.4582], ["O", 0.5312, 0.0184, 0.87], ["O", 0.9904, 0.9183, 0.5684], ["O", 0.1334, 0.5141, 0.5969], ["O", 0.2517, 0.2209, 0.5976], ["Sc", 0.7091, 0.3106, 0.7426], ["O", 0.699, 0.4665, 0.741], ["Sc", 0.7587, 0.6367, 0.5649], ["Sc", 0.8191, 0.7649, 0.8141], ["O", 0.2243, 0.2175, 0.7403], ["Sc", 0.1719, 0.1998, 0.3191], ["O", 0.5526, 0.8929, 0.7743], ["Sc", 0.7828, 0.9841, 0.7646], ["O", 0.4133, 0.2181, 0.6838], ["O", 0.1722, 0.22, 0.4099], ["O", 0.0043, 0.4392, 0.2803], ["Sc", 0.7207, 0.8662, 0.5056], ["Sc", 0.9572, 0.3289, 0.8137], ["O", 0.418, 0.6986, 0.3207], ["Mg", 0.5874, 0.8995, 0.8639], ["O", 0.1479, 0.9314, 0.7175], ["Sc", 0.1864, 0.3891, 0.5798], ["O", 0.836, 0.8656, 0.7303], ["O", 0.3712, 0.2378, 0.4756], ["O", 0.9239, 0.1543, 0.7757], ["O", 0.1433, 0.6005, 0.7167], ["Sc", 0.3276, 0.0639, 0.3056], ["O", 0.4078, 0.9634, 0.7074], ["O", 0.5645, 0.536, 0.2569], ["Mg", 0.7289, 0.6034, 0.2997], ["O", 0.1577, 0.7432, 0.3225], ["O", 0.5615, 0.7343, 0.6871], ["O", 0.6683, 0.2256, 0.6629], ["O", 0.5247, 0.9227, 0.3772], ["O", 0.5831, 0.7568, 0.441], ["Sc", 0.2182, 0.1042, 0.675], ["O", 0.1379, 0.3874, 0.7907], ["Sc", 0.1206, 0.8662, 0.577], ["Sc", 0.9968, 0.5892, 0.3145], ["O", 0.3055, 0.0454, 0.8142], ["Sc", 0.5769, 0.3578, 0.4871], ["Sc", 0.9701, 0.8686, 0.4784], ["O", 0.0335, 0.9655, 0.4004], ["O", 0.9081, 0.4785, 0.3829], ["Sc", 0.3431, 0.8082, 0.3399], ["O", 0.8969, 0.9999, 0.4803], ["O", 0.6827, 0.6966, 0.3515], ["Mg", 0.3223, 0.134, 0.5464], ["Sc", 0.5378, 0.7146, 0.7819], ["Sc", 0.0614, 0.2225, 0.7167], ["Mg", 0.3976, 0.2094, 0.7743], ["O", 0.265, 0.4694, 0.4959], ["Sc", 0.1987, 0.5949, 0.794], ["O", 0.7227, 0.8654, 0.8326], ["Mg", 0.4711, 0.6086, 0.5371], ["Sc", 0.4677, 0.3712, 0.3056], ["O", 0.7658, 0.2328, 0.3417], ["O", 0.4419, 0.7511, 0.5319], ["Sc", 0.7172, 0.3555, 0.3749], ["O", 0.7479, 0.4711, 0.5289], ["O", 0.0014, 0.9071, 0.8443], ["O", 0.5155, 0.4922, 0.4934], ["O", 0.0302, 0.7558, 0.4287], ["O", 0.4387, 0.3733, 0.8092], ["Sc", 0.6112, 0.8075, 0.3553], ["O", 0.4133, 0.9534, 0.4969], ["Sc", 0.6298, 0.4574, 0.8272], ["O", 0.1874, 0.3977, 0.6757], ["H", 0.4846, 0.9881, 0.264], ["H", 0.9726, 0.3936, 0.245], ["H", 0.5297, 0.5851, 0.2419], ["H", 0.5134, 0.227, 0.2338], ["H", 0.8094, 0.1336, 0.8805], ["H", 0.0154, 0.9799, 0.8656], ["H", 0.4683, 0.2698, 0.8903], ["H", 0.4537, 0.6635, 0.892]]}, "definitions": "The barrier for holes is the channel's valence edge less the insulator's, and that for electrons is the insulator's conduction edge less the channel's. By our own rule, the glass's valence edge passes over one filled level for every 20 anions, which in oxides usually puts it 0.2 to 0.7 eV under the highest, and with nitrogen can put it further. Its conduction edge passes over up to as many empty levels that are spread over fewer than ten atoms.", "run_times": ["r²SCAN and HSE06 on the channel in our DFT code, 2 runs (3 to 12 atoms): 17 to 235 s each on 16 vCPUs (AMD EPYC, Intel Xeon).", "melt, quench and vibrations of the glass with PET-MAD, 6 runs (108 atoms): 917 to 2,908 s each on 4 vCPUs (AMD EPYC, Intel Xeon).", "r²SCAN relaxation of the glass in our DFT code, 6 runs (108 atoms): 104 to 347 s each on 16 vCPUs (AMD EPYC, Intel Xeon).", "levels of the glass in our DFT code, once with HSE06 and twice with dielectric-dependent PBE0, 6 runs (108 atoms): 238 to 462 s each on 16 vCPUs (AMD EPYC).", "melt and quench of the film with PET-MAD, 16 runs (159 atoms): 1,037 to 3,453 s each on 4 vCPUs (AMD EPYC, Intel Xeon).", "relaxation of the sheet on the film with PET-MAD and D3, 16 runs (195 atoms): 449 to 844 s each on 4 vCPUs (AMD EPYC).", "r²SCAN+rVV10 relaxation of the stack in our DFT code, 15 runs (195 atoms): 122 to 194 s each on 16 vCPUs (AMD EPYC).", "r²SCAN+rVV10 relaxation of the stack in our DFT code, with no result as it stopped with an error, 2 runs: 103 to 145 s each on 16 vCPUs (AMD EPYC)."]}